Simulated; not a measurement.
{"formula": "Na2FeReO6", "space_group": "R-3", "property": "refractive index and optical absorption", "method": {"name": "r²SCAN+U by independent particles, moved to HSE06's gap, without excitons, local fields, phonons or spin–orbit coupling", "program": "dft", "known_error": "We have no test on magnets, and in our tests on 54 other crystals with direct gaps over 1.2 eV, it missed the refractive index measured below the gap by 3% on average."}, "notes": ["In a magnet one shift for all transitions is crude, and those within an ion's own shell, which colour many such crystals, are missing. If p, d or f levels of Re form a band edge, spin–orbit coupling mixes them, which can brighten a weak or forbidden transition, though not one that parity forbids, and can shrink the spread between polarisations.", "The onsets share the error of HSE06's gap. In our tests on 44 magnetic insulators of 3d metals, HSE06 missed the measured gap, mostly an edge of absorption, by 0.7 eV on average, and was usually too wide.", "The remaining notes are on the crystal's structure and ground state.", "In our tests on oxides, the gap in r²SCAN with a U missed measured ones by 0.5 eV on average, and was about as often too wide as too narrow.", "r²SCAN+U can choose the wrong magnetic order, or give one to a crystal that really has none."], "caution": "Some of these results are doubtful; see the notes after them.", "structure": {"cell": {"a": 5.381, "c": 13.214}, "sites": [["Na", "6c", 0, 0, 0.2512], ["Fe", "3a", 0, 0, 0], ["Re", "3b", 0, 0, 0.5], ["O", "18f", 0.0133, 0.4427, 0.2477]], "relaxed_in": "r²SCAN+U (U = 2.5 eV on Fe)", "starting_structure": "a calculated one from the Alexandria database"}, "values": {"refractive_index_at_long_wavelengths": 2.47, "electronic_permittivity": 6.12, "refractive_index_at_589_nm": 2.72, "refractive_index_at_589_nm_by_polarisation": {"across c": 2.71, "along c": 2.75}, "birefringence_at_long_wavelengths": 0.024, "birefringence_at_589_nm": 0.059, "abbe_number": null, "onset_of_direct_absorption_at_1_per_μm_eV": 2.74, "onset_above_band_gap_eV": 0.11, "onset_of_direct_absorption_at_10_per_μm_eV": 3.03, "direct_absorption_at_589_nm_per_μm": 0, "efficiency_of_an_ideal_solar_cell_0.5_μm_thick_by_direct_absorption_percent": 7.8}, "ground_state": {"method": "r²SCAN+U", "program": "dft", "energy_above_hull_meV_per_atom": 60, "magnetic_order": "antiferromagnetic"}, "notes_on_the_results": {"notes": ["Every transition is moved up by 0.82 eV, which makes the least direct gap 2.68 eV, as in HSE06. The band gap in HSE06 is 2.63 eV, and without phonons nothing is absorbed between the two.", "The transition across r²SCAN+U's least direct gap is forbidden or nearly so: its Kane energy 2|p|²/m is under 0.01 eV. The first transition at that point whose mean Kane energy is 1 eV or more lies 0.71 eV higher.", "Some polarisation reaches 1 per μm at 2.72 eV, and at 2.84 eV all of them do, a spread of 0.12 eV. By axis, it is first reached at 2.74 eV across c and 2.75 eV along c.", "Up to 10 eV, the mean ε₂, smoothed by 0.1 eV, has peaks of 12 at 4.5 eV and 1.4 at 8.0 eV.", "The mean index rises by 0.2748 from 656 to 486 nm, for an Abbe number of 6.3, which doesn't count, since the crystal absorbs at or near those wavelengths.", "Sunlight (AM1.5G) offers 4.7 mA/cm² above the band gap of 2.63 eV, of which a film 500 nm thick on a mirror, with no reflection at its front, absorbs 3.7. With only the radiative loss of a perfect absorber with that gap, a film's efficiency would be 7.8%.", "The order of its spins splits polarisations that the given structure makes alike, so the spread of the onsets is unsure, and the birefringence may owe something to that order."]}, "run_times": {"this_property": ["HSE06 single point with band energies (20 atoms, 32 k-points, bands at 5 k-points, spin-polarised): 86 s on 16 vCPUs (Intel Xeon).", "r²SCAN+U single point with independent-particle optics (20 atoms, 196 k-points, 157 bands, k·p interpolation between the k-points, spin-polarised): 2.7 min on 16 vCPUs (Intel Xeon).", "r²SCAN+U single point with independent-particle optics (20 atoms, 196 k-points, 1 k-point for the optics, 48 empty bands, spin-polarised): 59 s on 16 vCPUs (Intel Xeon).", "Together these used 82 vCPU-minutes."]}}